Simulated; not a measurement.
{"formula": "C10H13NOS", "space_group": "P-1", "property": "relaxed structure and formation energy", "method": {"name": "r²SCAN+rVV10", "program": "dft", "known_error": "On molecular and organic crystals with hydrogen in our tests, none with a Hubbard U, it put 14 formation energies 0.1 eV per atom below their measured enthalpies, and made volumes 5% too small, on average. Its competing phases and elements may have used any of our builds. Put on one zero, their energies agreed within 0.13 meV per atom in nine of ten, but about one magnetic run in fifty ended in another state."}, "notes": ["The hull is built from a list of measured and predicted phases of these elements, in the same method. Most of those were relaxed by a learned potential and then loosely by DFT, which in a few left the potential's cell as it was.", "The formation energy leaves out zero-point energy, which matters with so much hydrogen, and in our tests those of compounds rich in N–H bonds lay 0.06 to 0.19 eV per atom below their measured enthalpies.", "The cohesive energy is relative to free atoms, and not to free molecules.", "An organic compound can lie far above the hull and still keep, since its bonds change only over high barriers.", "The groups are judged by their atoms' distances, and leave out bonds to metals.", "A label such as C1 counts that element's sites, in the structure's order.", "The formation energy is relative to graphite, H₂ molecules, O₂ molecules, N₂ molecules and orthorhombic S₈.", "Our list of phases has no other structure of this formula, so none was compared.", "In a crystal of molecules, the gap in r²SCAN+rVV10 was typically 35 to 45% narrower than by G₀W₀ in our tests."], "structure": {"cell": {"a": 5.792, "b": 7.112, "c": 11.946, "alpha": 87.86, "beta": 82.83, "gamma": 82.53}, "sites": [["C", "2i", 0.0322, 0.108, 0.2492], ["C", "2i", 0.0922, 0.7899, 0.5589], ["C", "2i", 0.1149, 0.2918, 0.4365], ["C", "2i", 0.1283, 0.8844, 0.6545], ["C", "2i", 0.2189, 0.4718, 0.8655], ["C", "2i", 0.2371, 0.1942, 0.2451], ["C", "2i", 0.2186, 0.3465, 0.7668], ["C", "2i", 0.2783, 0.2861, 0.3407], ["C", "2i", 0.2715, 0.7736, 0.4566], ["C", "2i", 0.4319, 0.7283, 0.8975], ["H", "2i", 0.0019, 0.9613, 0.8253], ["H", "2i", 0.0543, 0.5647, 0.8836], ["H", "2i", 0.0729, 0.2627, 0.7834], ["H", "2i", 0.1502, 0.3626, 0.5103], ["H", "2i", 0.1973, 0.733, 0.3829], ["H", "2i", 0.1948, 0.433, 0.6906], ["H", "2i", 0.2569, 0.3913, 0.942], ["H", "2i", 0.2855, 0.9528, 0.6537], ["H", "2i", 0.343, 0.9074, 0.437], ["H", "2i", 0.3647, 0.0677, 0.0933], ["H", "2i", 0.4193, 0.6659, 0.4702], ["H", "2i", 0.3825, 0.2508, 0.7528], ["H", "2i", 0.4359, 0.3518, 0.3409], ["O", "2i", 0.4053, 0.588, 0.8331], ["N", "2i", 0.3913, 0.1737, 0.1442], ["S", "2i", 0.2665, 0.7836, 0.02]], "relaxed_in": "r²SCAN+rVV10", "before_relaxation": {"source": "a measured one from the Crystallography Open Database", "space_group": "P-1", "cell": {"a": 5.905, "b": 7.45, "c": 11.964, "alpha": 89.32, "beta": 82.21, "gamma": 85.93}, "sites": [["C", "2i", 0.0264, 0.1079, 0.2452], ["C", "2i", 0.0992, 0.7951, 0.5631], ["C", "2i", 0.105, 0.2857, 0.4336], ["C", "2i", 0.134, 0.8857, 0.6599], ["C", "2i", 0.2259, 0.4769, 0.8665], ["C", "2i", 0.2298, 0.1909, 0.2431], ["C", "2i", 0.2319, 0.3501, 0.7709], ["C", "2i", 0.2698, 0.281, 0.3393], ["C", "2i", 0.2761, 0.7866, 0.4601], ["C", "2i", 0.4359, 0.7324, 0.8983], ["H", "2i", 0.0022, 0.9535, 0.8191], ["H", "2i", 0.0783, 0.5475, 0.8791], ["H", "2i", 0.1112, 0.2682, 0.788], ["H", "2i", 0.1334, 0.3465, 0.4981], ["H", "2i", 0.2004, 0.7869, 0.393], ["H", "2i", 0.209, 0.4174, 0.703], ["H", "2i", 0.2493, 0.4112, 0.9359], ["H", "2i", 0.2701, 0.9438, 0.6604], ["H", "2i", 0.3672, 0.8902, 0.4586], ["H", "2i", 0.3692, 0.08, 0.1018], ["H", "2i", 0.3749, 0.6772, 0.4621], ["H", "2i", 0.3793, 0.2819, 0.7594], ["H", "2i", 0.4067, 0.3378, 0.3401], ["O", "2i", 0.412, 0.594, 0.8337], ["N", "2i", 0.3889, 0.1711, 0.1434], ["S", "2i", 0.2709, 0.7835, 0.0196]]}}, "values": {"formation_energy_eV_per_atom": -0.146, "energy_above_hull_meV_per_atom": 145, "cohesive_energy_eV_per_atom": 4.69, "band_gap_eV": 3.23, "gap_is_direct": false, "least_direct_gap_eV": 3.31, "density_g_per_cm3": 1.34, "volume_Å3_per_atom": 9.31, "magnetic_order": "none", "covalent_groups_of_non_metals_per_formula_unit": {"C10H13NOS": 1}, "dimensions_of_bonding": 0, "is_polar": false, "nearest_neighbours_Å": {"H–N": 1.02, "C–H": 1.08, "C–O": 1.32, "C–C": 1.38, "C–S": 1.68}, "neighbours": {"C1, C3, C4 and C8": "1 H at 1.08 to 1.09 Å and 2 C at 1.38 to 1.40 Å (C–C–C 120 to 122°)", "C2": "3 C (1 at 1.39, 1 at 1.40 and 1 at 1.50 Å)", "C5": "2 H at 1.09 Å (109° apart), 1 O at 1.45 Å and 1 C at 1.50 Å (O–C–C 106°)", "C6": "2 C at 1.40 Å and 1 N at 1.41 Å", "C7 and C9": "3 H at 1.09 to 1.10 Å and 1 C at 1.50 Å", "C10": "1 O at 1.32 Å, 1 N at 1.35 Å (O–C–N 114°) and 1 S at 1.68 Å", "H1, H2, H3, H4, H5, H6, H7, H8, H9, H11, H12 and H13": "1 C at 1.08 to 1.10 Å", "H10": "1 N at 1.02 Å, facing 1 S at 2.39 Å (N–H···S 165°)", "O": "2 C at 1.32 and 1.45 Å (120° apart)", "N": "1 H at 1.02 Å and 2 C at 1.35 and 1.41 Å (C–N–C 131°)", "S": "1 C at 1.68 Å"}, "lowest_mixture_of_other_formulas": [{"formula": "CH4", "space_group": "I-43m", "share_of_atoms": 0.337, "formation_energy_eV_per_atom": -0.258, "structure_is_from": "the Materials Project"}, {"formula": "C", "share_of_atoms": 0.317}, {"formula": "(NH4)2S", "space_group": "Fm-3m", "share_of_atoms": 0.159, "formation_energy_eV_per_atom": -0.377, "structure_is_from": "OQMD"}, {"formula": "H2O", "space_group": "R-3", "share_of_atoms": 0.115, "formation_energy_eV_per_atom": -1.067, "structure_is_from": "the Materials Project"}, {"formula": "(NH4)2S5", "space_group": "P2_1/c", "share_of_atoms": 0.072, "formation_energy_eV_per_atom": -0.3, "structure_is_from": "the Materials Project"}], "energy_above_that_mixture_meV_per_atom": 145}, "measured": ["Measured at 223 K: a = 5.905 Å, b = 7.450 Å, c = 11.964 Å, α = 89.32°, β = 82.21° and γ = 85.93° (Acta Crystallographica E, 2007; COD 2212918). The relaxed volume is 7.0% smaller. In the measured cell, the relaxed fractional coordinates put every atom but H within 0.12 Å of its measured place, and every H within 0.43 Å. A measured place of H is often rough, above all where it was found with X-rays, which hardly see H and put it too near the atom that it is bonded to."], "notes_on_the_results": {"notes": ["DFT reaches this structure both by itself and after a learned potential has taken the relaxation's first steps. No distortion of lower symmetry was looked for, except any that an order of spins or orbitals brings, so the crystal may be unstable against one.", "Its volume ends 7% smaller than in the measured structure from which it began. The calculation leaves out thermal and zero-point expansion.", "The strongest bonds, judged by their lengths, form separate C₁₀H₁₃ONS groups, and the shortest contact between those is H–H at 2.26 Å. Between atoms other than H it is C–O at 3.33 Å.", "No moments survive from a start with parallel spins.", "The band gap is indirect, from Γ to a point near k = (0.43, 0.35, −0.17). The least direct gap lies at a point near k = (0.38, 0.25, −0.32). Here k is in the reciprocal axes of the conventional cell."]}, "run_times": {"relaxation_and_ground_state": ["The learned potential PET-MAD, first guess at the structure, which DFT may not use (52 atoms): 49 s on 4 vCPUs (AMD EPYC).", "r²SCAN+rVV10 single point, 2 runs (52 atoms, spin-polarised): 12 s (24 k-points) and 13 s (18 k-points) on 16 vCPUs (AMD EPYC).", "r²SCAN+rVV10 relaxation, 5 runs (52 atoms): from 12 s (24 k-points, 2 steps) to 28 s (18 k-points, 15 steps) on 16 vCPUs (AMD EPYC), summing to 1.7 min.", "r²SCAN+rVV10 single point with band energies, 3 runs (52 atoms, 24 k-points): from 8 s (bands at 15 k-points) to 16 s (bands at 81 k-points) on 16 vCPUs (AMD EPYC), summing to 34 s.", "Together these used 46 vCPU-minutes."]}}